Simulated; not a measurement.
{"material": "amorphous Hf₈₄Ti₁₆ oxide", "nominal_atomic_percent": {"Hf": 28.0, "O": 66.67, "Ti": 5.33}, "how_its_cells_were_made": "The learned potential PET-MAD-S 1.6 cooled 6 melts of about 100 atoms (starting temperature 4100 to 4500 K) at 90 to 98 K/ps, with its pressure corrected to DFT's, to 45% of their starting temperature, and then to 300 K in a few ps. VASP, in r²SCAN+rVV10 without spin, then relaxed each glass's atoms and volume at 0 K. Springs kept the hot anions from pairing. So fast a quench leaves more disorder than a real glass has, and the composition may really crystallise or unmix.", "cell": "Number 3 of 6. One cell's values scatter about the glass's.", "atoms_in_the_cell": {"Hf": 28, "O": 66, "Ti": 5}, "structure": {"method": "A learned potential's quench, last relaxed in r²SCAN+rVV10 by our DFT code.", "cubic_cell_side_angstrom": 10.515, "positions_angstrom": {"Hf": [[6.65, 9.14, 3.97], [0.72, 7.5, 10.29], [4.19, 1.79, 9.86], [4.34, 7.24, 1.51], [6.34, 9.83, 10.05], [7.96, 6.98, 1.89], [9.93, 4.52, 0.24], [1.32, 5.55, 6.34], [4.52, 4.15, 2.55], [2.28, 9.61, 3.89], [6.54, 1.65, 6.96], [7.48, 2.28, 3.32], [4.6, 1.07, 2.54], [6.7, 4.44, 0.08], [1.33, 2.51, 7.86], [9.6, 8.02, 4.56], [3.79, 7.33, 8.87], [1.36, 5.25, 2.9], [8.94, 3.62, 7.54], [6.64, 5.43, 5.53], [3.03, 2.35, 5.06], [8.34, 6.96, 8.83], [4.42, 4.3, 7.78], [9.69, 9.86, 1.71], [1.6, 1.98, 1.88], [9.93, 1.29, 4.84], [3.89, 10.4, 6.75], [0.59, 9.09, 7.21]], "O": [[10.09, 6.38, 3.37], [4.69, 8.6, 7.56], [3.58, 8.18, 3.24], [4.55, 2.01, 6.69], [3.02, 3.2, 8.81], [2.79, 7.21, 0.13], [2.64, 6.08, 7.78], [5.0, 5.74, 9.03], [5.52, 7.93, 5.17], [0.45, 9.02, 3.27], [5.48, 5.51, 1.28], [0.44, 4.55, 4.72], [2.81, 0.2, 2.22], [4.69, 5.68, 6.24], [6.18, 3.04, 1.81], [8.14, 1.85, 8.31], [8.16, 10.46, 0.26], [2.54, 3.5, 3.39], [3.68, 2.6, 1.35], [5.95, 10.31, 6.14], [4.83, 2.64, 3.95], [10.38, 1.15, 0.98], [7.87, 6.53, 4.15], [3.17, 5.66, 2.15], [2.32, 6.27, 4.64], [1.94, 8.61, 8.73], [2.15, 1.18, 6.51], [7.19, 6.75, 7.11], [7.28, 6.73, 10.47], [8.43, 5.04, 1.52], [3.32, 0.26, 8.72], [5.77, 0.66, 8.71], [8.94, 0.66, 3.17], [3.81, 0.37, 4.56], [2.6, 3.81, 6.37], [2.13, 1.48, 10.44], [7.29, 8.83, 8.52], [5.0, 8.35, 10.36], [5.14, 0.49, 0.69], [7.91, 8.81, 5.54], [6.16, 8.03, 2.29], [10.13, 6.04, 9.4], [8.41, 8.75, 2.99], [2.44, 9.1, 5.93], [5.14, 5.67, 3.86], [0.66, 5.99, 1.1], [9.89, 8.34, 8.6], [10.21, 9.93, 5.61], [5.52, 3.26, 9.44], [0.51, 0.41, 8.47], [8.13, 4.74, 9.08], [0.17, 7.31, 6.18], [0.65, 3.68, 1.64], [6.48, 3.79, 6.91], [10.32, 2.89, 9.39], [8.72, 4.92, 6.01], [10.19, 2.26, 6.57], [6.36, 0.43, 3.21], [7.8, 1.71, 5.37], [0.34, 4.37, 7.59], [1.28, 1.29, 3.93], [0.94, 9.39, 0.56], [7.22, 4.1, 4.12], [9.36, 3.03, 3.57], [9.39, 7.97, 0.83], [8.28, 2.87, 0.4]], "Ti": [[6.5, 8.54, 6.87], [4.07, 6.76, 4.79], [9.14, 4.81, 4.18], [9.06, 1.57, 10.05], [1.71, 10.38, 9.7]]}}, "density": {"method": "The volume that VASP's r²SCAN+rVV10 gave after the learned potential's quench.", "known_error": "It was 4% from the measured density (root mean square) in 45 oxide glasses and dense films.", "g_per_cm3": 8.99}, "thermal_conductivity": {"method": "Calculated by the harmonic theory of Allen and Feldman, in r²SCAN+rVV10 without spin, by our plane-wave PAW DFT code. That relaxed the cell's atoms again at its volume, to 0.003 eV/Å, and found its force constants by perturbation theory, at 500 eV and Γ. They were interpolated to 4×4×4 wavevectors, with the long-ranged forces of the Born charges. A mode's diffusivity sums its couplings to the others by the heat flux, and we gave that sum's delta function a Gaussian's standard deviation of 1.2 meV, which is four spacings of the lower half of the modes. The modes have Bose–Einstein statistics, and the structure is frozen at every temperature. Anharmonicity, the long free paths of sound waves, any electrons' heat and a film's interfaces are left out.", "known_error": "It usually reads low, and it failed its check on films. For about 55 bulk oxide glasses at room temperature, it gave a median 0.8 of the measured value, and 0.65 to 1.1 for eight in ten. About a quarter of those were measured as diffusivities, which we multiplied by our own heat capacities. For 19 oxide and nitride films the median was 0.8 too, but that range was 0.5 to 1.6, and it predicted the changes between one laboratory's films no better than assuming none. In–Zn and In–Ga–Zn oxides read 0.45 to 0.75, and no oxide of Hf or Zr could be checked. Other temperatures are nearly unchecked, and the cold values can be much lower still, as Si₃N₄'s was at 100 K.", "at_300_k_w_per_m_k": 0.91, "along_x_y_and_z_at_300_k_w_per_m_k": [0.949, 0.876, 0.905], "by_temperature_w_per_m_k": {"100 K": 0.429, "150 K": 0.604, "200 K": 0.739, "250 K": 0.838, "300 K": 0.91, "400 K": 1.0, "500 K": 1.05, "600 K": 1.08}}, "dielectric_response": {"method": "Perturbation theory in r²SCAN+rVV10 by our DFT code, on a shifted 2×2×2 mesh, with the ions' part from the harmonic modes at Γ. One soft mode can dominate that part in a cell.", "known_error": "These weren't themselves checked against measurements. In 356 oxide cells both constants were a median 2% above those of a method in VASP, whose static constant erred by about 25% against measured oxides. That one was 1.6 to 1.8 times too high for five of nine films with much La or Zr, and only 0.4 to 0.6 of the four highest measured constants, those of Nb₂O₅, SrTa₂O₆, LaLuO₃ and a bismuth borate.", "electronic_dielectric_constant": 4.7, "static_dielectric_constant": 23.4, "mean_born_charges_e": {"Hf": 5.14, "O": -2.55, "Ti": 4.81}}, "run_times": ["r²SCAN+rVV10 relaxation, perturbation theory with a field and Allen–Feldman sums in our DFT code (99 atoms): 769 s on 16 vCPUs (AMD EPYC)."]}